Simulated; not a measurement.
{"subject": "Segregation of F as an interstitial to the coincidence interface of tetragonal MoSi2(110) with Ru(0001)", "series": ["Guests as interstitials at the coincidence interface of tetragonal MoSi2(110) with Ru(0001), in which the guest changes", "F as an interstitial at the interfaces of MoSi2 (C11b), in which the other material or the faces that meet changes"], "method": "Plane-wave PAW r²SCAN, at a cutoff of 570 eV, with no spin–orbit coupling, zero-point energy or entropy. The periodic cell has 202 sites and one guest for every 1.24 nm² of the interface, 11.9 Å from its images. Its size is fixed, and its second interface, whose atoms are held, is 13.5 Å away across the MoSi2. The learned potential PET-MAD proposed forms at the interface from 66 starts. r²SCAN relaxed 9 of those forms, mostly the likeliest to be lowest. The perfect crystal, in a cell of 81 sites, was searched likewise. Throughout, the perfect crystal included, the guest is an added atom. It may prefer another sort of site, which isn't compared here. A guest beside a vacancy wasn't tried, and a large one may lie lower there. Nor was it tried on the sites of the Ru or inside that, where it may lie lower. Relaxations ran to 0.015 eV/Å, looser than the program's default, on 4 k-points with a Gaussian smearing of 0.25 eV. Each energy is a single point on 21 k-points, at a smearing of 0.15 eV, with a search for lower electronic states, extrapolated to no smearing. In those the program solves a few k-points and interpolates to the rest, which isn't its default, and the search's trials take a coarser mesh. The other cells' meshes are about as dense. The other methods are such single points on r²SCAN's lowest structures, scaled to their own volume of MoSi2: PBEsol (510 eV, lengths × 0.9978) and RPBE (510 eV, lengths × 1.0101). Neighbours are an element's atoms up to 1.25 times as far as its nearest. A segregation energy is a form's energy less that of the guest's lowest form in the perfect crystal, so a negative one means that the interface binds it. The perfect crystal's lowest form was also relaxed in r²SCAN in a cell of 432 sites. That changes its lowest energy by -0.17 eV in r²SCAN, -0.16 eV in PBEsol and -0.16 eV in RPBE, and the segregation energies count from there. Whether the guest would dissolve or precipitate isn't tested.", "known_errors": "In our tests on 6 cases at interfaces, twice the area moved the lowest segregation energy by 0.04 eV on average (8% of the mean size, and at most 0.11 eV), and the change in the work of separation by 0.07 eV on average (8% of the mean size, and at most 0.18 eV). Harder searches on other potentials found a form over 0.05 eV lower, in the bulk or at the interface, in none of 20 random cases, and on the faces in 4 of 20. None of those tests had a compound wire or SiO2. An added guest in a conducting compound has many forms. In MoSi2 and WSi2 a defect's energy can converge slowly with the cell's size. So a weak binding's sign may differ at a lower coverage. ", "lab_check": "Too few measurements could be compared to pass or fail our segregation energies at interfaces. Against the only one, a loosely measured enthalpy at Al's interface with Al₂O₃, r²SCAN bound the guest too weakly, by 57% of the measured size.", "clean_interface": {"method": "r²SCAN", "surface_cells_of_wire_and_partner": [7, 19], "angle_between_their_shortest_lattice_vectors_deg": 4.2, "wire_strain_percent": 0, "partner_principal_strains_percent": [1.6, 1.3], "wire_thickness_A": 13.5, "partner_thickness_A": 8.6, "wire_atoms_in_a_full_layer": 21, "wire_atoms_added_at_the_interface": 0, "wires_outer_layers": [{"atoms": 21, "spacing_from_the_partners_first_layer_A": 2.22}], "pairs_across_the_interface": {"Mo-Ru": {"shortest_A": 2.49, "within_3.6_A": {"pairs_per_nm2": 21.8, "mean_A": 2.98}}, "Si-Ru": {"shortest_A": 2.32, "within_3.08_A": {"pairs_per_nm2": 26.6, "mean_A": 2.64}}}, "work_of_separation_J_m2": 4.24, "work_of_parting_one_layer_within_the_wire_J_m2": 3.73, "found_by": "learned potentials' searches over translations and the number of the wire's formula units, with the lowest forms relaxed in r²SCAN. The orientation and termination were chosen, and the interface was kept sharp."}, "in_the_perfect_crystal": [{"form": "interstitial", "r²SCAN": {"nearest_site_of_the_clean_cell_A": 0.96, "guest_to_neighbours_A": {"Si": [1.57], "Mo": [1.97]}, "guest_Voronoi_volume_A3": 10.6, "largest_move_of_the_host_A": 0.62, "guest_Bader_charge_e": -0.98}}, {"form": "interstitial", "r²SCAN": {"nearest_site_of_the_clean_cell_A": 1.03, "guest_to_neighbours_A": {"Si": [1.68], "Mo": [2.13, 2.13]}, "guest_Voronoi_volume_A3": 10.2, "largest_move_of_the_host_A": 0.65, "guest_Bader_charge_e": -0.97, "above_the_lowest_eV": 0.08}}], "at_the_interface": [{"form": "interstitial, 1.5 Å from the plane", "such_places_per_nm2": 0.81, "r²SCAN": {"nearest_site_of_the_clean_cell_A": 0.93, "guest_to_neighbours_A": {"Si": [1.71], "Mo": [2.09]}, "guest_Voronoi_volume_A3": 11.2, "largest_move_of_the_host_A": 0.78, "guest_Bader_charge_e": -0.97, "segregation_energy_eV": -2.24}}, {"form": "interstitial, 0.6 Å from the plane", "such_places_per_nm2": 0.81, "r²SCAN": {"nearest_site_of_the_clean_cell_A": 0.88, "guest_to_neighbours_A": {"Si": [1.69], "Ru": [2.07], "Mo": [2.16]}, "guest_Voronoi_volume_A3": 11.4, "largest_move_of_the_host_A": 0.84, "guest_Bader_charge_e": -0.91, "segregation_energy_eV": -1.87}}, {"form": "interstitial, 0.6 Å from the plane", "such_places_per_nm2": 0.81, "r²SCAN": {"nearest_site_of_the_clean_cell_A": 0.92, "guest_to_neighbours_A": {"Si": [1.69], "Ru": [2.05], "Mo": [2.17]}, "guest_Voronoi_volume_A3": 11.3, "largest_move_of_the_host_A": 0.79, "guest_Bader_charge_e": -0.92, "segregation_energy_eV": -1.81}}, {"form": "interstitial, 0.6 Å from the plane", "such_places_per_nm2": 0.81, "r²SCAN": {"nearest_site_of_the_clean_cell_A": 0.86, "guest_to_neighbours_A": {"Si": [1.7], "Ru": [2.1], "Mo": [2.14]}, "guest_Voronoi_volume_A3": 11.2, "largest_move_of_the_host_A": 0.86, "guest_Bader_charge_e": -0.92, "segregation_energy_eV": -1.62}}, {"form": "interstitial, 0.6 Å from the plane, towards the Ru", "such_places_per_nm2": 0.81, "r²SCAN": {"nearest_site_of_the_clean_cell_A": 1.59, "guest_to_neighbours_A": {"Ru": [2.01, 2.02, 2.04], "Mo": [2.21], "Si": [2.46, 2.82, 2.89]}, "guest_Voronoi_volume_A3": 11.0, "largest_move_of_the_host_A": 0.62, "guest_Bader_charge_e": -0.72, "segregation_energy_eV": -1.39}}, {"form": "interstitial, 1.3 Å from the plane, towards the Ru", "such_places_per_nm2": 0.81, "r²SCAN": {"nearest_site_of_the_clean_cell_A": 1.44, "guest_to_neighbours_A": {"Ru": [2.06, 2.08, 2.09, 2.12], "Si": [2.83, 3.19, 3.53]}, "guest_Voronoi_volume_A3": 12.0, "largest_move_of_the_host_A": 0.69, "guest_Bader_charge_e": -0.72, "segregation_energy_eV": -1.38}}], "lowest_form": {"segregation_energy_eV": {"r²SCAN": -2.24, "PBEsol": -2.25, "RPBE": -2.12}, "agreement": "The methods agree on the sign. In r²SCAN, PBEsol and RPBE the interface binds the guest. They span 0.13 eV, or 6% of the largest."}, "cohesion": {"method": "The cell is parted between its two materials by 13 Å of vacuum, with a dipole correction, and relaxed. The change in the work of separation is the guest's energy on the faces less that in its lowest form at the interface (Rice and Wang's measure), so a positive one strengthens it and a negative one embrittles it. This is ideal brittle parting, with no plasticity, and it matters only as far as the guest gathers there. r²SCAN relaxed 9 of the potential's forms on the faces. The two materials stay joined at the cell's second interface.", "lab_check": "This sort missed its lab check, of the sign of a guest's effect on adhesion. With the guest in the lowest form that counted on either face, r²SCAN (in some cases r²SCAN+rVV10) had the right sign in 12 of 13 cases where it lowers a measured adhesion, and in 6 of 11 where it raises one (3 of 11 before we found values on oxides' faces unsound, and stopped counting them). With the guest kept on the wire's face those were 9 of 13 and 9 of 11. Most of the measurements are loose, and a bare face can be far more reactive than a real one.", "with_the_guest_on_the_face_of_the_wire": {"form": "added, 2.0 Å beyond the outermost plane of the face of MoSi2", "r²SCAN": {"guest_to_neighbours_A": {"Mo": [1.92]}, "largest_move_of_the_host_A": 0.22, "guest_Bader_charge_e": -0.67, "change_in_work_function_eV": 0.37, "segregation_energy_eV": -6.26}, "change_in_work_of_separation_eV_per_guest": {"r²SCAN": -4.02, "PBEsol": -4.03, "RPBE": -4.18}, "at_this_coverage": {"r²SCAN": {"J_m2": -0.52, "percent_of_the_clean_work": -12.3}}, "agreement": "The methods agree on the sign. In r²SCAN, PBEsol and RPBE it lowers the work of separation of the interface. They span 0.16 eV, or 4% of the largest."}, "with_the_guest_on_the_face_of_the_other_material": {"form": "added, 1.6 Å beyond the outermost plane of the face of Ru", "r²SCAN": {"guest_to_neighbours_A": {"Ru": [2.26, 2.26, 2.27]}, "largest_move_of_the_host_A": 0.04, "guest_Bader_charge_e": -0.68, "change_in_work_function_eV": 0.12, "segregation_energy_eV": -5.57}, "change_in_work_of_separation_eV_per_guest": {"r²SCAN": -3.33, "PBEsol": -3.35, "RPBE": -3.38}, "at_this_coverage": {"r²SCAN": {"J_m2": -0.43, "percent_of_the_clean_work": -10.2}}, "agreement": "The methods agree on the sign. In r²SCAN, PBEsol and RPBE it lowers the work of this parting, which isn't the easiest. They span 0.05 eV, or 1% of the largest."}, "notes_on_the_results": {"doubts": ["The clean MoSi2 parts more easily within itself, so this isn't where the joint would break, and its own atoms may also gain by staying on the other face."]}}, "structure": {"about": "The lowest form at the interface, relaxed in r²SCAN, in Å, from the guest outwards. The interface is normal to z.", "cell": [[11.283, 3.918, 0.0], [2.226, 11.755, 0.0], [-0.141, 0.486, 22.089]], "atoms": "F 0.00 0.00 0.00; Si 1.18 0.78 0.97; Mo -1.79 -0.98 0.46; Si -0.46 -0.23 -2.09; Si 0.87 -2.28 0.47; Si -1.62 1.84 0.53; Mo 1.86 1.11 -1.98; Si 1.81 -1.49 -1.85; Si -0.42 2.36 -1.85; Ru 1.35 -0.68 2.72; Ru -1.37 -0.31 2.78; Mo 2.99 -0.86 0.35; Mo 0.68 3.11 0.31; Ru 0.06 1.92 2.70; Mo -0.45 -2.80 -1.86; Mo -2.69 1.06 -1.89; Si 3.05 1.80 0.11; Si -2.70 -1.53 -1.87; Ru -0.23 -2.79 2.51; Si -1.55 -3.50 0.48; Si -3.89 0.54 0.30; Ru 2.90 1.68 2.60; Si 0.71 0.44 -4.21; Ru -2.63 2.14 2.68; Si 4.08 -0.23 -1.89; Si 1.82 3.71 -1.90; Si -3.98 -2.16 0.39; Mo -1.58 -0.89 -4.19; Ru 2.51 -3.01 2.50; Si -1.65 4.36 0.28; Ru -2.94 -2.74 2.45; Si 3.04 -3.59 0.30; Si 0.68 -2.19 -4.14; Si -1.59 1.73 -4.16; Ru -4.10 -0.24 2.50; Mo 0.70 -4.77 0.35; Si 1.81 -4.13 -1.89; Mo -3.85 3.04 0.30; Ru -0.10 -1.30 4.75; Si -2.73 3.68 -1.92; Ru 4.15 -0.81 2.69; Ru 1.47 1.01 4.73; Ru -1.28 1.24 4.82; Si 4.11 2.42 -1.98; Ru -0.97 4.39 2.56; Mo 2.95 -0.88 -4.16; Mo 0.68 3.04 -4.16; Ru 1.71 4.18 2.65; Si 5.22 0.38 0.47; Si -2.69 -4.15 -1.86; Si 2.97 4.36 0.52; Mo 4.08 -2.82 -1.89; Si -4.97 -0.22 -1.90; Mo -0.45 5.00 -1.90; Si 2.94 1.73 -4.16; Ru -2.82 -1.08 4.74; Si -1.55 -3.48 -4.14; Si 0.71 5.59 0.37; Si -3.82 0.43 -4.15; Ru 2.71 -1.49 4.77; Si -0.41 -5.44 -1.87; Ru 0.28 3.50 4.76; Ru -1.68 -5.12 2.50; Mo -4.94 -2.85 -1.90; Mo 5.18 3.06 0.30; Si -3.84 -2.20 -4.14; Ru -1.62 -3.54 4.72; Ru 1.11 -3.75 4.71; Mo -3.77 -4.83 0.34; Si 2.97 -3.48 -4.14; Si -1.57 4.35 -4.15; Ru -4.00 1.35 4.71; Ru 4.20 0.82 4.71; Mo 0.69 -4.78 -4.14; Mo -3.84 3.03 -4.15; Si -0.45 -0.24 -6.42; Ru 2.99 3.27 4.71; Ru -2.42 3.70 4.73; Ru 4.42 4.00 2.66; Si 5.22 0.43 -4.15; Ru -5.65 -2.48 2.60; Si 2.95 4.36 -4.15; Mo 4.06 5.02 -1.92; Mo 1.82 1.08 -6.42; Si 1.83 -1.53 -6.41; Si -0.43 2.39 -6.43; Ru 1.36 -0.61 6.75; Ru -1.39 -0.36 6.85; Mo -0.43 -2.84 -6.41; Mo -2.70 1.07 -6.41; Ru 0.18 1.93 6.83; Si -2.68 -1.53 -6.43; Ru -4.33 -3.29 4.72; Ru -4.53 -4.91 2.76; Ru 3.83 -3.91 4.72; Mo 5.21 3.04 -4.18; Ru -0.20 -2.86 6.82; Mo -3.81 -4.80 -4.15; Si -1.56 -6.11 -4.15; Si -4.93 -5.45 -1.86; Si 4.06 -0.24 -6.41; Ru -2.60 2.12 6.82; Si 1.80 3.68 -6.42; Si 5.13 5.62 0.52; Ru 2.89 1.71 6.85; Ru 3.28 6.34 2.73; Ru 1.80 5.76 4.74; Si 1.81 -4.15 -6.41; Si -2.72 3.67 -6.42; Ru -2.91 -2.64 6.84; Ru 2.51 -3.07 6.84; Si 4.08 2.39 -6.43; Ru -4.12 -0.18 6.85; Ru 4.08 -0.71 6.86; Ru 5.74 3.06 4.74; Ru -3.13 -5.80 4.71; Si -2.70 -4.16 -6.41; Mo 4.09 -2.85 -6.40; Si -4.97 -0.23 -6.42; Mo -0.45 4.99 -6.41; Ru -1.02 4.38 6.85; Ru 1.70 4.17 6.85; Si -0.42 -5.45 -6.41; Si -6.04 -6.06 0.54; Mo -4.95 -2.84 -6.40; Ru 4.56 5.53 4.79; Ru -1.72 -5.12 6.82; Si 5.17 5.65 -4.15; Si 0.70 0.43 -8.71; Mo -1.56 -0.89 -8.66; Ru -0.04 -1.24 8.87; Ru 1.42 0.92 8.80; Si 0.69 -2.20 -8.68; Si -1.58 1.72 -8.68; Ru 4.41 3.93 6.83; Mo 4.06 5.00 -6.41; Ru -1.22 1.21 8.92; Ru 6.04 6.25 2.68; Si 6.30 6.31 -1.88; Mo 2.94 -0.88 -8.65; Ru -5.66 -2.42 6.82; Mo 0.69 3.02 -8.67; Si 2.95 1.73 -8.68; Ru 2.70 -1.50 8.90; Ru -2.77 -1.04 8.94; Ru -4.47 -4.89 6.76; Ru -5.91 -5.62 4.82; Si -1.57 -3.50 -8.67; Si -3.83 0.42 -8.68; Si -6.08 -6.11 -4.15; Ru 0.31 3.44 9.02; Si -3.85 -2.21 -8.63; Ru -1.63 -3.54 8.92; Si -4.93 -5.45 -6.41; Ru -6.02 -7.23 2.66; Si 2.97 -3.49 -8.64; Ru 1.06 -3.75 8.99; Si -1.57 4.33 -8.66; Ru -4.05 1.44 8.88; Mo 0.69 -4.80 -8.66; Ru 3.22 6.44 6.85; Mo -3.84 3.01 -8.66; Ru 4.20 0.88 9.04; Ru -2.38 3.62 9.08; Si 5.22 0.42 -8.66; Si 2.93 4.34 -8.70; Ru 3.04 3.38 9.09; Ru 3.88 -3.88 8.90; Ru -4.33 -3.37 8.90; Mo 5.19 3.04 -8.67; Mo -3.81 -4.82 -8.65; Si -1.57 -6.13 -8.69; Ru 1.76 5.75 9.05; Ru -3.20 -5.71 8.81; Ru 6.01 6.25 6.75; Si 6.32 6.30 -6.41; Si -0.41 -0.28 -11.02; Ru 5.73 3.12 8.94; Mo 1.86 1.10 -10.90; Si -2.73 -1.57 -10.74; Si 1.65 -1.01 11.03; Si -0.49 2.32 -10.96; Mo -0.45 -2.85 -10.88; Mo -2.70 1.02 -10.89; Ru 4.63 5.55 8.79; Si 5.17 5.64 -8.70; Ru -5.96 -7.22 6.84; Si 4.11 -0.35 -10.84; Si 1.89 -4.13 -10.84; Si 1.79 3.68 -11.02; Si -2.79 3.77 -10.84; Si 4.17 2.31 -10.94; Mo 4.09 -2.85 -10.84; Mo -0.46 4.93 -10.90; Ru -5.96 -5.61 8.87; Si -4.97 -0.21 -11.02; Si -2.73 -4.16 -11.03; Si -0.46 -5.37 -10.94; Si -6.07 -6.12 -8.67; Mo -4.94 -2.86 -10.86; Mo 4.01 5.02 -10.90; Si -5.03 -4.96 11.02; Si 6.16 6.72 11.03"}, "run_times": ["relaxations with the learned potential PET-MAD, which propose the guest's sites, 4 runs (81 to 202 atoms): 161 to 633 s each on 16 vCPUs (AMD EPYC, Intel Xeon).", "r²SCAN relaxation, 24 runs (81 to 82 atoms): 83 to 227 s each on 8 vCPUs (AMD EPYC).", "r²SCAN single point, with a search for lower electronic states, in the DFT code, 5 runs (81 to 82 atoms): 350 to 1,269 s each on 8 vCPUs (AMD EPYC, Intel Xeon).", "PBEsol stresses of the perfect crystal, for its lattice, in the DFT code (3 atoms): 20 s on 16 vCPUs (AMD EPYC).", "PBEsol single point, with a search for lower electronic states, in the DFT code, 4 runs (81 to 82 atoms): 134 to 253 s each on 8 vCPUs (AMD EPYC).", "RPBE stresses of the perfect crystal, for its lattice, in the DFT code (3 atoms): 19 s on 16 vCPUs (AMD EPYC).", "RPBE single point, with a search for lower electronic states, in the DFT code, 4 runs (81 to 82 atoms): 151 to 245 s each on 8 vCPUs (AMD EPYC).", "r²SCAN relaxation, 22 runs (202 to 203 atoms): 381 to 1,790 s each on 16 vCPUs (AMD EPYC, AMD EPYC 9755, Intel Xeon, Intel Xeon 6975P-C, Intel Xeon Platinum 8488C).", "r²SCAN single point, with a search for lower electronic states, in the DFT code (202 atoms): 999 s on 32 vCPUs (Intel Xeon).", "r²SCAN single point, with a search for lower electronic states, in the DFT code, 12 runs (202 to 433 atoms): 56 to 120 s each on one H100.", "PBEsol single point, with a search for lower electronic states, in the DFT code, 7 runs (202 to 433 atoms): 28 to 61 s each on one H100.", "RPBE single point, with a search for lower electronic states, in the DFT code, 7 runs (202 to 433 atoms): 26 to 58 s each on one H100.", "r²SCAN relaxation, 9 runs (202 to 433 atoms): 24 to 52 s each on one H100.", "rev-vdW-DF2 stresses of the perfect crystal, for its lattice, in the DFT code (3 atoms): 36 s on 16 vCPUs (Intel Xeon).", "rev-vdW-DF2 single point, with a search for lower electronic states, in the DFT code, 2 runs (81 to 82 atoms): 183 to 249 s each on 8 vCPUs (AMD EPYC, Intel Xeon).", "rev-vdW-DF2 single point, with a search for lower electronic states, in the DFT code, 2 runs (432 to 433 atoms): 29 to 45 s each on one H100."]}